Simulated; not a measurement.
{"formula": "YAuSe2", "space_group": "Pmn2_1", "property": "lattice thermal conductivity", "of": {"temperature_K": 600}, "method": {"name": "the phonons' Boltzmann equation with three-phonon, four-phonon and isotope scattering, and wave-like tunnelling between branches, on forces from r²SCAN+rVV10", "program": "The DFT code, phono3py 4.13 and FourPhonon 1.3, with our own scripts for the force constants", "known_error": "In our tests near 300 K, some in PBEsol, crystals that were too anharmonic for this method or had imaginary modes came out at 0.3 to 4 times the measured value."}, "notes": ["The crystal is taken as perfectly ordered, and any mixing of its elements on one kind of site, as in a solid solution, would usually lower the conductivity, and greatly if their masses differ widely.", "Wavevectors q are in the reciprocal axes of the conventional cell.", "The values leave out spin–orbit coupling.", "The remaining notes are on the crystal's structure and ground state.", "The gap in r²SCAN+rVV10 is typically 20 to 30% too narrow, by our tests.", "With spin–orbit coupling a gap in r²SCAN+rVV10 is usually too narrow, so it needn't be nearer the real one than the gap without."], "caution": "Some of these results are doubtful; see the notes after them.", "structure": {"cell": {"a": 4.243, "b": 7.33, "c": 6.412}, "sites": [["Y", "2a", 0, 0.2481, 0], ["Au", "2a", 0, 0.7626, 0.058], ["Se", "2a", 0, 0.5361, 0.3348], ["Se", "2a", 0, 0.9348, 0.7292]], "relaxed_in": "r²SCAN+rVV10", "starting_structure": "a calculated one from the Alexandria database"}, "values": {"conductivity_W_per_m_K": null}, "ground_state": {"method": "r²SCAN+rVV10", "program": "dft", "energy_above_hull_meV_per_atom": 68, "magnetic_order": "none"}, "notes_on_the_results": {"notes": ["The conductivity isn't settled, since in displacements as large as thermal motion's at 600 K the cubic forces are 33.3% of the harmonic ones, and we trust force constants of the lattice at rest only up to 30%. The fitted force constants give no imaginary phonon.", "Its phonons' widths are on average 12.4% of their frequencies, where we trust this perturbation theory only up to 8%. Without four-phonon scattering, whose calculated rates are unsure once they are so high, the mean width would be 6.8%. The solution itself came to 0.54 W/(m K), as a mean over directions. That and the figures below may be far off, and count as no values. In our tests, crystals that were too anharmonic mostly came out at 0.4 to 0.9 times their measured conductivities, but CuI at 4 times. The force constants were fitted to the forces in 178 randomly displaced supercells, with Born charges found by perturbation theory with r²SCAN.", "By direction, the solution came to 0.56 W/(m K) along a, 0.58 along b and 0.49 along c.", "The heat capacity is 1.65 MJ/(m³ K). In displacements as large as classical thermal motion's, the cubic forces are 33% of the harmonic ones. The strongest bonds set that figure, which says little of a loosely held atom. Over all the modes, most of which carry little heat, the phonons' widths are on average 12.4% of their frequencies, and would be 6.8% without four-phonon scattering. Four-phonon collisions make 27% of the scattering of those that carry the heat.", "Half of the heat is carried by phonons below 56 cm⁻¹, and nine tenths below 127, in a spectrum that reaches 239. Half is carried by free paths of over 1.4 nm, in modes that hold 3.7% of the heat capacity. Half is carried by phonons that are faster than 1.6 km/s, and half by those that live longer than 0.83 ps. These medians follow whichever modes still carry the heat, so more scattering can raise them.", "By frequency, in steps of 20 cm⁻¹ from zero, the shares of the heat are 27, 15, 11, 15, 8, 11, 7 and 2%, with 5% above 160. By branch, counted from the lowest at each wavevector, the first 6 carry 19, 15, 8, 0, 1 and 1%, and the other 18 together 56%.", "These are the 8 modes with the largest shares of the heat on this mesh of 1,215 wavevectors, each with its number of equivalent wavevectors, its frequency, speed and lifetime, and their joint share: branch 1 at q = (0, 1/9, 0), ×2, 10 cm⁻¹, 2.0 km/s, 28 ps, 2.0%; branch 1 at q = (1/15, 1/9, 1/9), ×8, 12 cm⁻¹, 1.7 km/s, 11 ps, 1.9%; branch 2 at q = (0, 1/9, 1/9), ×4, 13 cm⁻¹, 1.7 km/s, 16 ps, 1.6%; branch 2 at q = (1/15, 0, 0), ×2, 10 cm⁻¹, 1.9 km/s, 23 ps, 1.5%; branch 3 at q = (0, 1/9, 0), ×2, 15 cm⁻¹, 2.8 km/s, 10 ps, 1.5%; branch 2 at q = (1/15, 1/9, 1/9), ×8, 16 cm⁻¹, 1.6 km/s, 9.6 ps, 1.5%; branch 1 at q = (1/15, 0, 1/9), ×4, 12 cm⁻¹, 1.4 km/s, 19 ps, 1.3%; branch 3 at q = (0, 0, 1/9), ×2, 17 cm⁻¹, 2.7 km/s, 8.0 ps, 1.3%. The modes nearest Γ also stand for the longer waves that the mesh misses, so their shares, and those of the lowest frequencies, depend on the mesh. The four-phonon rates are sampled at random, so the lifetime and share of a mode that is scattered mostly that way can be far off.", "It would be 26% higher without four-phonon scattering, the same with one isotope of each element, and the same by relaxation times. Tunnelling between modes gives 42% of it, or 0.23 W/(m K), which is left out of the shares of the heat above. Our own correction for the longest sound waves, which phono3py's mesh samples poorly, gives 5% of the conductivity. In grains of 100 nm, whose walls scatter every phonon, it is 0.52 W/(m K), or 96% as much. That includes 0.23 W/(m K) of tunnelling, which was calculated again with the walls' scattering added to the modes' widths. Of the heat in those grains, tunnelling aside, half is carried below 60 cm⁻¹ and nine tenths below 129, and the lowest three branches carry 37%. With tunnelling, the conductivity within such a grain is 0.54 W/(m K) along a, 0.55 along b and 0.47 along c. Tunnelling isn't calculated again for the mean values without four-phonon scattering and with one isotope of each element, but is held at 0.23 W/(m K).", "By the fitted force constants, the lowest optical mode at Γ is 31 cm⁻¹, moving the atoms mostly along a, with 96% of its kinetic energy on Au; and the lowest mode of the waves that double the cell, at q = (1/2, 0, 1/2), is 19 cm⁻¹, with 79% of its kinetic energy on Au and 19% on Se. Under 40 cm⁻¹ the fit can be off by tens of cm⁻¹, and can hide a weak instability. A mode can be low because its atoms are heavy, so these shares needn't show which atom is held most loosely.", "At 600 K its phonons are strongly damped. Heat then also shifts their frequencies, which is left out, and can change the value by a third or more.", "A separate calculation of its harmonic spectrum, by frozen waves, found no imaginary mode at its own wavevectors."]}, "run_times": {"this_property": ["Drawing of randomly displaced supercells: 1 s on 4 vCPUs (AMD EPYC).", "r²SCAN+rVV10 single point, 146 runs: from 7 s (32 atoms, 2×2×2 k-mesh) to 27 s (40 atoms, 3×3×3 k-mesh) on 16 vCPUs (AMD EPYC), summing to 32 min.", "r²SCAN+rVV10 single point, 36 runs (24 atoms, 12 k-points): 22 to 28 s each on 4 vCPUs (AMD EPYC), summing to 15 min.", "r²SCAN DFPT permittivity and Born charges with their ground state (8 atoms, 90 k-points, further k-points of its own for the field's response): 44 s on 16 vCPUs (AMD EPYC).", "phono3py and FourPhonon, phonon Boltzmann transport with three-phonon scattering and randomly sampled four-phonon processes, after a fit of force constants to given forces (8 atoms, 1,215 three-phonon q-points): 3.5 min on 16 vCPUs (AMD EPYC).", "Together these used 11 vCPU-hours."]}}